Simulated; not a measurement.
{"formula": "CaY2Ag2", "space_group": "P4/mbm", "property": "plasma frequency and Fermi velocity", "method": {"name": "r²SCAN", "program": "The DFT code and BoltzTraP2 26.3.1", "known_error": "In our tests on 28 metals, its plasma frequencies missed the measured ones by 13% in the median and were mostly too high, most of all in the magnets Fe and FeSn, at 1.7 and 2.6 times the measured."}, "notes": ["BoltzTraP2 interpolated the bands from 3456 irreducible k-points. The sums over the Fermi surface are at 300 K, without spin–orbit coupling. The plasma frequency is Drude's, unscreened. All electrons are taken to have one mean free path λ, which isn't calculated. Correlations that make electrons heavier are left out."], "structure": {"cell": {"a": 8.419, "c": 3.802}, "sites": [["Ca", "2a", 0, 0, 0], ["Y", "4h", 0.1573, 0.6573, 0.5], ["Ag", "4g", 0.3691, 0.8691, 0]], "relaxed_in": "r²SCAN", "starting_structure": "a calculated one from the Alexandria database"}, "values": {"plasma_frequency_eV": 2.54, "rms_fermi_velocity_1e5_m_per_s": 2.5, "resistivity_times_mean_free_path_1e-16_ohm_m2": 21.0, "lowest_plasma_frequency_eV": 2.5, "highest_plasma_frequency_eV": 2.63, "resistivity_times_mean_free_path_along_best_axis_1e-16_ohm_m2": 20.5, "resistivity_times_mean_free_path_along_worst_axis_1e-16_ohm_m2": 22.0}, "ground_state": {"method": "r²SCAN", "program": "dft", "energy_above_hull_meV_per_atom": 55, "magnetic_order": "none"}, "notes_on_the_results": {"notes": ["The plasma frequency is 2.50 eV in the ab plane and 2.63 along c, with a root mean square of 2.54. On their own k-mesh, these sums have 1.06 states per eV and atom at the Fermi level.", "The resistivity times λ is 20.5 × 10⁻¹⁶ Ω m² in the ab plane and 22.0 along c, with a harmonic mean of 21.0."]}, "run_times": {"this_property": ["r²SCAN single point with band energies (10 atoms, 160 k-points, bands at 42 k-points): 22 s on 4 vCPUs (AMD EPYC).", "r²SCAN single point with band energies, 14 runs (10 atoms, 160 k-points): from 10 s (bands at 96 k-points) to 26 s (bands at 864 k-points) on 16 vCPUs (AMD EPYC), summing to 4.2 min.", "BoltzTraP2, band interpolation and Boltzmann transport, 5 runs (10 atoms, 10 bands): from 3 s (42 irreducible k-points) to 15 s (1,326 irreducible k-points) on 4 vCPUs (Intel Xeon), summing to 29 s.", "BoltzTraP2, band interpolation and Boltzmann transport (10 atoms, 10 bands, 3,456 irreducible k-points): 64 s on 32 vCPUs (AMD EPYC).", "Together these used 1.7 vCPU-hours."]}}